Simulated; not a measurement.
{"formula": "MnO2", "space_group": "R-3m", "property": "effective masses", "method": {"name": "r²SCAN+U+rVV10 without spin–orbit coupling or phonons, as the bare bands' conductivity masses, averaged over each edge's carriers at 300 K", "program": "The DFT code and BoltzTraP2 26.3.1", "known_error": "We have no test on magnets, whose masses depend strongly on the functional and the U."}, "notes": ["A carrier's mass is the harmonic mean over directions.", "The distance to the next band is the least at one k-point, among the states within 0.1 eV of the edge.", "A density-of-states mass is that of one band with both spins which would hold as many carriers.", "The moments are held in their order, which a real crystal may have lost at 300 K. Another order, even of nearly the same energy, can halve or double a heavy mass.", "These masses can depend strongly on the U, and with the same U two codes differed by a quarter in one of our tests. Real carriers in such a crystal may hop as small polarons, which are left out.", "Coordinates of k are in the reciprocal axes of the conventional cell.", "The remaining notes are on the crystal's structure and ground state.", "In our tests on oxides, the gap in r²SCAN with a U missed measured ones by 0.5 eV on average, and was about as often too wide as too narrow.", "r²SCAN+U+rVV10 can choose the wrong magnetic order, or give one to a crystal that really has none."], "caution": "The crystal's structure or ground state is in some doubt; see the notes after the results.", "structure": {"cell": {"a": 2.858, "c": 14.64}, "sites": [["Mn", "3a", 0, 0, 0], ["O", "6c", 0, 0, 0.3982]], "relaxed_in": "r²SCAN+U+rVV10 (U = 1.7 eV on Mn)", "starting_structure": "a calculated one from the Alexandria database"}, "values": {"electron_mass_mₑ": 1.1, "electron_masses_by_direction_mₑ": {"in the ab plane": 0.92, "along c": 2.0}, "electron_density_of_states_mass_mₑ": 2.4, "effective_density_of_conduction_states_at_300_K_per_cm3": 9.5e+19, "conduction_bottom_at": "near k = (0, 0.29, 1)", "distance_to_the_next_conduction_band_of_its_spin_eV": 1.02, "distance_to_the_conduction_bottom_of_the_other_spin_eV": 0.54, "hole_mass_mₑ": 2.7, "hole_masses_by_direction_mₑ": {"in the ab plane": 2.3, "along c": 4.1}, "hole_density_of_states_mass_mₑ": 7.1, "effective_density_of_valence_states_at_300_K_per_cm3": 4.8e+20, "valence_top_at": "near k = (0.14, 0.14, 0)", "distance_to_the_next_valence_band_of_its_spin_eV": 0.44, "distance_to_the_valence_top_of_the_other_spin_eV": 0.16}, "ground_state": {"method": "r²SCAN+U+rVV10", "program": "dft", "energy_above_hull_meV_per_atom": 91, "magnetic_order": "ferromagnetic", "kind_of_order_is_decided_in_this_method": false}, "notes_on_the_results": {"notes": ["The remaining notes are on the crystal's structure and ground state.", "The crystal lies 91 meV per atom above another structure of this formula, a measured one (COD 1514234) in space group P4_2/mnm.", "The magnetic order is undecided, since the lowest states are too close to rank with confidence.", "The gap depends on the order: in r²SCAN+U+rVV10 and on the same k-points, another state, with opposed spins and no net moment, has a gap that is 0.22 eV wider."]}, "run_times": {"this_property": ["r²SCAN+U+rVV10 single point with band energies, 6 runs (3 atoms, 1,350 k-points, spin-polarised): from 13 s (bands at 2 k-points) to 22 s (bands at 320 k-points) on 4 vCPUs (Intel Xeon), summing to 1.9 min.", "BoltzTraP2, band interpolation and Boltzmann transport (3 atoms, 4 bands, 662 irreducible k-points): 16 s on 4 vCPUs (Intel Xeon).", "Together these used 8.5 vCPU-minutes."]}}